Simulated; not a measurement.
{"series": "Substitutional Ti at the perfect screw dislocation (glide set) in diamond-cubic elements", "what_changes": "the host", "about": "These values are gathered from the members' own records, and the series may have further members that aren't given here. A pair of members is compared in the methods that have both. The methods disagree on it if two put it in opposite orders, each by more than any stated margin, and it's otherwise too close to tell if one is within that margin. Signs are counted likewise. A percentage is null where the mean size is within the margin. Agreement between methods doesn't show that they're right.", "quantities": [{"quantity": "the binding energy at the best place found, with the Fermi level at mid-gap unless a note says otherwise, in eV (positive for attraction)", "methods_and_checks": ["Plane-wave PAW DFT, on periodic arrays of dislocations 1 to 4 nm apart. r²SCAN relaxed the structures, and the other methods are single points. This kind of calculation missed its small check against measurements. In Si, r²SCAN binds neutral O 44% and neutral B 90% more strongly than measured, and neutral Au 53% more weakly, though measurements average over sites. A weaker check of sites, mostly against images of nitride alloys, passed with 9 of 10: in eight cases in GaN, AlN and diamond (four from one experiment) r²SCAN puts the solute on the observed side of the core, as its size alone would, and in GaN it picks the dislocation that gathers more Al, but not the one that gathers more Mg. Binding energies in other hosts, and the charge levels, are unchecked."], "members": [{"member": "Si", "r²SCAN": 1.32, "HSE06": 1.33, "dielectric-dependent r²SCAN hybrid": 1.29}, {"member": "Ge", "note": "Its charge is −1 at the core and 0 in the perfect crystal. Its Fermi level is 48% of the way up the gap. In r²SCAN the clean cell would itself take up charge at that Fermi level, so the neutral line isn't the true reference there. Its record lists other doubts.", "r²SCAN": 1.14, "HSE06": 1.39, "dielectric-dependent r²SCAN hybrid": 1.17}], "agreement": {"margin": 0.03, "all methods": {"on_each_member's_sign": {"agree": 2, "disagree": 0}, "on_each_pair's_order": {"agree": 0, "disagree": 1}}, "HSE06 against r²SCAN": {"on_each_member's_sign": {"agree": 2, "disagree": 0}, "on_each_pair's_order": {"agree": 0, "disagree": 1}, "mean_difference": 0.13, "mean_absolute_difference_as_percent_of_the_mean_size": 10.6, "mean_absolute_difference_in_changes_between_members_as_percent_of_their_mean_size": 133.3}, "dielectric-dependent r²SCAN hybrid against r²SCAN": {"on_each_member's_sign": {"agree": 2, "disagree": 0}, "on_each_pair's_order": {"agree": 1, "disagree": 0}, "mean_difference": 0.0, "mean_absolute_difference_as_percent_of_the_mean_size": 2.4, "mean_absolute_difference_in_changes_between_members_as_percent_of_their_mean_size": 33.3}}}]}